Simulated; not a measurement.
{"formula": "CsPbI3", "space_group": "Pnma", "property": "refractive index and optical absorption", "method": {"name": "r²SCAN with spin–orbit coupling, by independent particles, with the shift that would give HSE06's gap without the coupling, and without excitons, local fields or phonons", "program": "dft", "known_error": "In our tests it missed 15 measured gaps of compounds of Tl, Pb or Bi by 0.4 eV on average, mostly too low, and eight refractive indices were 4% too high."}, "notes": ["Each transition is smeared by 0.1 eV, which limits how well an onset is placed.", "If this is a halide perovskite, its gap with the coupling is far too narrow: in our tests by 0.5 eV with germanium, and in static cubic cells by 1.1 to 2.1 with tin and 1.5 with lead.", "The remaining notes are on the crystal's structure and ground state.", "Without spin–orbit coupling, the gap in r²SCAN+rVV10 of a halide of Tl or Pb is typically about 10% too narrow.", "With spin–orbit coupling a gap in r²SCAN+rVV10 is usually too narrow, so it needn't be nearer the real one than the gap without."], "caution": "The crystal's structure or ground state is in some doubt; see the notes after the results.", "values": {"refractive_index_at_long_wavelengths": 2.26, "electronic_permittivity": 5.09, "refractive_index_at_589_nm": 2.48, "refractive_index_at_589_nm_by_polarisation": {"along a": 2.43, "along b": 2.55, "along c": 2.45}, "birefringence_at_long_wavelengths": 0.074, "birefringence_at_589_nm": 0.117, "abbe_number": null, "onset_of_direct_absorption_at_1_per_μm_eV": 2.54, "onset_above_band_gap_eV": 0.03, "onset_of_direct_absorption_at_10_per_μm_eV": 2.97, "direct_absorption_at_589_nm_per_μm": 0, "efficiency_of_an_ideal_solar_cell_0.5_μm_thick_by_direct_absorption_percent": 11.5}, "measured": ["Measured on CsPbI3 (phase not stated): refractive index 2.46 (at 435 nm)."], "structure": {"cell": {"a": 10.448, "b": 4.789, "c": 17.746}, "sites": [["Cs", "4c", 0.0836, 0.25, 0.1715], ["Pb", "4c", 0.3396, 0.25, 0.9391], ["I", "4c", 0.1999, 0.25, 0.7862], ["I", "4c", 0.3385, 0.25, 0.5022], ["I", "4c", 0.4669, 0.25, 0.1142]], "relaxed_in": "r²SCAN+rVV10", "starting_structure": "a measured one from the Crystallography Open Database"}, "ground_state": {"method": "r²SCAN+rVV10", "program": "dft", "energy_above_hull_meV_per_atom": 0, "magnetic_order": "none"}, "notes_on_the_results": {"notes": ["Every transition is moved up by 0.35 eV, which without the coupling would make the least direct gap 3.25 eV, as in HSE06. The coupling narrows r²SCAN's least direct gap by 0.72 eV, to 2.19 eV, which the shift makes 2.54 eV. It narrows r²SCAN's band gap by 0.70 eV, and the same change turns the 3.20 eV in HSE06 into 2.50 eV.", "All polarisations reach 1 per μm together, at 2.54 eV.", "Up to 10 eV, the mean ε₂, smoothed by 0.1 eV, has peaks of 6.0 at 3.6 eV, 5.7 at 5.3 eV and 4.2 at 7.8 eV.", "The mean index rises by 0.3329 from 656 to 486 nm, for an Abbe number of 4.4, which doesn't count, since the crystal absorbs at or near those wavelengths.", "Sunlight (AM1.5G) offers 6.2 mA/cm² above the band gap of 2.50 eV, of which a film 500 nm thick on a mirror, with no reflection at its front, absorbs 5.7. With only the radiative loss of a perfect absorber with that gap, a film's efficiency would be 11.5%.", "Without the coupling, by the same functional and shift, absorption would reach 1 per μm at 3.28 eV, which is 0.08 eV above its band gap of 3.20 eV; the spread between polarisations would be 0.20 eV; the index at 589 nm would be 2.32; the Abbe number would be 11.5; a film's efficiency would be 2.2%.", "The remaining notes are on the crystal's structure and ground state.", "Another structure of this formula, a measured one (COD 4127359) in space group Pnma too but with its atoms arranged differently, lies 26 meV per atom above the crystal.", "The ground state's band edges weren't searched for again with spin–orbit coupling, so its gap with that may be too wide."]}, "run_times": {"this_property": ["r²SCAN single point (20 atoms, 12 k-points): 16 s on 4 vCPUs (AMD EPYC).", "r²SCAN single point (20 atoms, 48 k-points): 11 s on 16 vCPUs (AMD EPYC).", "r²SCAN single point with band energies, 3 runs (20 atoms, 12 k-points): from 9 s (bands at 14 k-points) to 35 s (bands at 24 k-points) on 16 vCPUs, summing to 71 s.", "HSE06 single point with band energies (20 atoms, 10 k-points, bands at 9 k-points): 33 s on 32 vCPUs (AMD EPYC).", "r²SCAN+SOC single point with band energies (20 atoms, 12 k-points, with a search for the band edges over many further k-points): 35 s on 16 vCPUs (AMD EPYC).", "r²SCAN+SOC single point with independent-particle optics (20 atoms, 32 k-points, 256-point k-mesh for the optics, 586 bands): 15 min on 16 vCPUs (AMD EPYC).", "r²SCAN single point with independent-particle optics (20 atoms, 32 k-points, 256-point k-mesh for the optics, 293 bands): 1.9 min on 16 vCPUs (AMD EPYC).", "r²SCAN single point with independent-particle optics (20 atoms, 20 k-points, 10-point k-mesh for the optics, 293 bands, k·p interpolation between the k-points): 3.3 min on 4 vCPUs (AMD EPYC).", "Together these used 5.6 vCPU-hours."]}}